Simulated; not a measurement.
{"formula": "Tl3NpSb3S8", "space_group": "R-3m", "property": "altermagnetism and spin splitting", "method": {"name": "r²SCAN+rVV10", "program": "dft", "known_error": "Its classing of a given order agreed with a second analysis for all 137 antiferromagnets in our tests, so it is as sure as the calculated order and structure."}, "notes": ["These values belong to the calculated collinear order, which may well not be the real one, and another order would have others.", "The values leave out spin–orbit coupling.", "The remaining notes are on the crystal's structure and ground state.", "A partly filled 5f shell has several states in r²SCAN, and a calculation can end in one that is up to 0.1 eV per atom above the lowest, with another gap and another ranking of the magnetic orders.", "The moments on neptunium are the spins alone, without the orbital moment, which opposes the spin and is usually as large or larger. The real moments on neptunium, and their order, may be quite different, or they may vanish.", "r²SCAN puts the filled 5f levels of neptunium too high and the empty ones too low, so the real gap may be much wider than r²SCAN's.", "With spin–orbit coupling a gap in r²SCAN+rVV10 is usually too narrow, so it needn't be nearer the real one than the gap without.", "r²SCAN+rVV10 can choose the wrong magnetic order, or give one to a crystal that really has none."], "caution": "The crystal's structure or ground state is in some doubt; see the notes after the results.", "values": {"is_altermagnet": false, "largest_spin_moment_within_a_sphere_μB": 2.95}, "structure": {"cell": {"a": 7.982, "c": 22.105}, "sites": [["Tl", "9d", 0.5, 0, 0.5], ["Np", "3a", 0, 0, 0], ["Sb", "9e", 0.5, 0, 0], ["S", "6c", 0, 0, 0.2644], ["S", "18h", 0.1637, 0.8363, 0.0668]], "relaxed_in": "r²SCAN+rVV10", "starting_structure": "a calculated one from the Alexandria database"}, "ground_state": {"method": "r²SCAN+rVV10", "program": "dft", "energy_above_hull_meV_per_atom": 42, "magnetic_order": "antiferromagnetic", "kind_of_order_is_decided_in_this_method": false}, "notes_on_the_results": {"notes": ["In the calculated order, spins are opposed in 2/3 of the Np–Np pairs at 7.98 Å and in 2/3 at 8.69 Å. The real crystal's pattern can be another.", "It isn't an altermagnet, since a translation takes one spin's atoms to the other's, which makes the two spins' bands the same at every k-point. None of the orders that were searched is one.", "The remaining notes are on the crystal's structure and ground state.", "The ground state's band edges weren't searched for again with spin–orbit coupling, so its gap with that may be too wide.", "Its orders lie further apart than couplings of spins could put them, mostly by their fillings of the 5f orbitals, so the order is in doubt."]}}